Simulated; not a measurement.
{"property": "migration barrier of a dopant or an impurity", "host": "GaN", "host_structure": "wurtzite", "guest": "Mn", "defect": "interstitial Mn", "charge": 2, "unpaired_electrons": 5, "choice_of_charge": "A rough first look in r²SCAN tried the charges +3, +2, +1 and 0. This one was taken as the lowest of those over part of the gap. It needn't be the stable one at a given Fermi level.", "definition": "The highest point of the lowest path that was found on which the guest can travel without end in at least one direction, counted from the defect's lowest form (a form is a relaxed local minimum), at a fixed charge and spin. As for diffusion in equilibrium, the path needn't pass through that form, though a guest that starts there has to get out of it first. The guest may take a host atom's site while that atom stays beside it (within 3.3 Å for the lowest form, unless the path has a lower one, and about 4.7 Å on the way, or 0.3 Å more in the larger cell). It leaves out the energy to form the defect, and any trapping at others.", "method": "Plane-wave PAW DFT in our DFT code, on the host's r²SCAN lattice, with the supercell fixed and all atoms free. Forms were relaxed from many starts and joined by climbing-image elastic bands, in r²SCAN at 420 eV, in 96 sites with one mean-value k-point. The search then went on from its low forms and hops in 300 sites with one mean-value k-point. In all it took 55 relaxations and 27 bands in r²SCAN. r²SCAN's barrier is from single points on the deciding structures, at 520 eV with 2×2×2 k-points. HSE06's adds to each of those the change from r²SCAN to HSE06 in the 96-site cell, where both relaxed the forms and the bands. HSE06 had no search of its own. The number of unpaired electrons was held, and a path on which it changes could be lower. A charged cell has a uniform background, and no correction, which would nearly cancel in a barrier. There is no zero-point, thermal, spin–orbit or added dispersion term.", "known_errors": "Against measured barriers of interstitials, r²SCAN missed 13 in covalent semiconductors, mostly silicon, by 0.11 eV on average (at worst 0.75 too low); 5 of H, Li and He in TiO₂, SnO₂ and In₂O₃ by 0.42 eV on average (at worst 1.15 too low); and 10 loosely measured ones, most in nitrides, by 0.43 eV on average (at worst 1.15 too low). HSE06 did about as well. None was of a halogen or in HfO₂, ZrO₂ or Al₂O₃, and a measured barrier can include trapping or be along a harder direction. The search can miss a lower form or path. A second one, with other random starts and twice the effort, moved 3 of 97 barriers by over 0.1 eV. VASP, on the same structures, came within 0.02 eV of 18 r²SCAN barriers of closed-shell defects in hosts with a gap, on average, and 0.11 at worst.", "migration_barrier_eV": {"r2SCAN": 1.43, "HSE06": 1.48}, "r2SCAN_barrier_is_for_travel": "within the (0 0 1) plane", "directions": {"about": "These are r²SCAN's as relaxed, and those by extent count from form A. Directions and planes are in the conventional cell, and stand for their equivalents, which together may span more dimensions than one path does. All but the lowest had a lighter search, and so are upper bounds.", "r2SCAN_barriers_by_extent_of_travel_eV": {"within the (0 0 1) plane": 1.43, "in all three dimensions": 1.47}}, "path": {"about": "Structures and energies here are r²SCAN's as relaxed, before the final single points, and energies count from form A. A letter stands for all of a form's copies by symmetry, and a hop may be taken either way. Up to five of the lowest forms are listed, with those on the path. Other atoms than those named may lie well off their sites.", "forms": {"A": {"r2SCAN_energy_eV": 0.0, "is": "Mn between the sites. Nearest to the guest are 3 N at 2.02 Å and 6 Ga at 2.39 to 2.53 Å."}, "B": {"r2SCAN_energy_eV": 1.37, "is": "Mn between the sites, with a displaced Ga atom 2.3 Å from it. Nearest to the guest are 4 N at 1.89 to 2.12 Å and 1 Ga at 2.29 Å."}}, "hops": [{"hop": 1, "between": ["A", "A"], "largest_moves": "Mn by 3.2 Å", "r2SCAN_energies_along_it_eV": [0.0, 0.3, 0.89, 1.43, 0.9, 0.31, 0.0], "is_the_highest": true}], "a_sequence_of_hops_that_repeats": [1], "at_the_highest_saddle": "Nearest to the guest are 2 N at 1.84 to 1.91 Å and 1 Ga at 2.29 Å."}, "r2SCAN_as_relaxed_by_sites_in_the_supercell_eV": {"96": 1.37, "300": 1.43, "96, for the larger cell's form and saddle": 1.37}, "structures": {"about": "The cells are the host's r²SCAN ones. The atoms are those within 4.5 Å of the guest, in Å from it, as r²SCAN relaxed them. The saddle needn't lie beside the lowest form.", "space_group": "P6_3mc (186)", "conventional_cell_ang": [[3.183, 0.0, 0.0], [-1.591, 2.757, 0.0], [0.0, 0.0, 5.183]], "supercell_ang": [[0.0, 0.0, 15.55], [15.915, 0.0, 0.0], [-7.957, 13.783, 0.0]], "lowest_form": ["Mn 0.00 0.00 0.00", "N 0.00 1.85 0.83", "N -1.60 -0.92 0.83", "N 1.60 -0.92 0.83", "Ga 0.00 2.01 -1.29", "Ga 1.74 -1.01 -1.29", "Ga -1.74 -1.01 -1.29", "Ga -1.71 0.99 1.58", "Ga 0.00 -1.98 1.58", "Ga 1.71 0.99 1.58", "N -1.58 0.91 -1.76", "N 1.58 0.91 -1.76", "N 0.00 -1.83 -1.76", "N -3.22 1.86 0.83", "N 3.22 1.86 0.83", "N 0.00 -3.72 0.83", "Ga -3.20 1.85 -1.12", "Ga 3.20 1.85 -1.12", "Ga 0.00 -3.70 -1.12", "N -1.60 0.92 3.47", "N 0.00 -1.85 3.47", "N 1.60 0.92 3.47", "Ga 0.00 3.71 1.48", "Ga 3.22 -1.86 1.48", "Ga -3.22 -1.86 1.48", "Ga -1.60 0.92 -3.75", "Ga 1.60 0.92 -3.75", "Ga 0.00 -1.85 -3.75", "N 0.00 3.78 -1.81", "N -3.28 -1.89 -1.81", "N 3.28 -1.89 -1.81", "Ga -1.60 -0.93 4.09", "Ga 0.00 1.85 4.09", "Ga 1.61 -0.93 4.09"], "highest_saddle": ["Mn 0.00 0.00 0.00", "N -0.92 0.53 1.50", "N 0.72 -0.42 -1.72", "Ga 0.77 -0.45 2.11", "Ga -1.11 0.64 -1.95", "N 2.16 0.52 1.04", "N 0.63 -2.13 1.04", "Ga 2.35 0.58 -0.98", "Ga 0.67 -2.32 -0.98", "N -0.96 2.49 -1.67", "Ga -0.96 2.42 1.77", "N -2.64 -0.42 -1.67", "Ga -2.58 -0.38 1.77", "Ga 0.64 3.31 -0.91", "Ga -2.55 -2.22 -0.91", "N 0.62 3.29 1.04", "N -2.54 -2.19 1.04", "N 2.24 2.39 -1.57", "N -0.96 -3.14 -1.57", "Ga 2.22 2.39 1.70", "Ga -0.97 -3.12 1.70", "Ga 0.73 -0.43 -3.68", "N 0.68 -0.39 3.93", "N -0.98 0.56 -4.03", "N 3.86 -0.39 -1.57", "N 2.26 -3.16 -1.57", "Ga 3.83 -0.38 1.68", "Ga 2.24 -3.13 1.68", "N -2.54 3.30 1.04", "Ga -2.56 3.32 -0.91", "N -4.12 0.54 1.04", "Ga -4.16 0.55 -0.91", "Ga -0.99 0.57 4.33"]}, "warnings_in_any_run_including_those_set_aside": {"cutoff_below_recommended": "The cutoff of 420 eV is below the recommended 500 eV.", "changed_orbitals": "An atom's p, d or f electrons moved to other orbitals or atoms between two SCF runs.", "changed_spin": "The magnetic moment of an atom or the cell changed by 0.3 Bohr magnetons between two SCF runs.", "neb_end_point": "The last end point is at least 1.328 eV higher than another geometry on the same side of the energy maximum, so the barrier from this end point is underestimated."}, "run_times": ["a first look at one charge, with several r²SCAN relaxations side by side, in our DFT code (97 atoms): 1,048 s on 16 vCPUs (AMD EPYC).", "a stretch of the search, which is many r²SCAN relaxations and elastic bands, in our DFT code (97 atoms): 4,549 s on 16 vCPUs (AMD EPYC).", "r²SCAN single point, in our DFT code, 3 runs (97 atoms): 31 to 51 s each on 16 vCPUs (AMD EPYC).", "a stretch of the search, which is many r²SCAN relaxations and elastic bands, in our DFT code (301 atoms): 5,403 s on 32 vCPUs (AMD EPYC).", "r²SCAN single point, at the higher cutoff and on the finer mesh, in our DFT code, 4 runs (301 atoms): 834 to 1,063 s each on 16 vCPUs (AMD EPYC).", "relaxations in r²SCAN and then in HSE06, in our DFT code (97 atoms): 215 s on 16 vCPUs (AMD EPYC).", "elastic bands in r²SCAN and then in HSE06, with their ends' relaxations, in our DFT code, 3 runs (97 atoms): 875 to 1,370 s each on 16 vCPUs (AMD EPYC).", "HSE06 single point, in our DFT code (97 atoms): 104 s on 16 vCPUs (AMD EPYC)."]}